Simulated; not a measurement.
{"formula": "BaAu4As3", "space_group": "P4/mmm", "property": "electric field gradients and quadrupole couplings", "method": {"name": "r²SCAN", "program": "dft", "known_error": "These runs use's own PAW data, which differ from the ground state's."}, "notes": ["The gradients are for atoms at rest. Vzz is the tensor's principal value of largest size. A coupling is the size of eQVzz/h, for the isotope's tabulated quadrupole moment Q (Stone, IAEA, INDC(NDS)-0833, 2021). A site's number counts its element's sites in the structure's order.", "Spin–orbit coupling is left out, which can move the gradients at and beside Au. In our tests it moved some heavy elements' by next to nothing, and Bi's in Bi₂Se₃ by over half."], "caution": "Some of these results are doubtful; see the notes after them.", "structure": {"cell": {"a": 4.702, "c": 8.017}, "sites": [["Ba", "1a", 0, 0, 0], ["Au", "4i", 0, 0.5, 0.3198], ["As", "1b", 0, 0, 0.5], ["As", "2h", 0.5, 0.5, 0.1588]], "relaxed_in": "r²SCAN", "starting_structure": "a calculated one from the Alexandria database"}, "values": {"sites": {"Ba": {"Vzz_1e21_V_per_m2": -4.46, "asymmetry": 0.0, "isotope": "137Ba", "quadrupole_coupling_size_MHz": 25.4, "highest_NQR_line_MHz": 12.7}, "Au": {"Vzz_1e21_V_per_m2": -6.07, "asymmetry": 0.58, "Vzz_axis": "along c (towards a neighbouring Au)", "isotope": "197Au", "quadrupole_coupling_size_MHz": 80.3, "highest_NQR_line_MHz": 42.3}, "As1": {"Vzz_1e21_V_per_m2": -3.95, "asymmetry": 0.0, "isotope": "75As", "quadrupole_coupling_size_MHz": 29.7, "highest_NQR_line_MHz": 14.8}, "As2": {"Vzz_1e21_V_per_m2": 14.5, "asymmetry": 0.0, "isotope": "75As", "quadrupole_coupling_size_MHz": 109, "highest_NQR_line_MHz": 54.5}}}, "ground_state": {"method": "r²SCAN", "program": "dft", "energy_above_hull_meV_per_atom": 152, "magnetic_order": "none"}, "notes_on_the_results": {"notes": ["By Löwdin's projections in the DFT code, Au's d orbitals hold 9.69 electrons, and dxy + dx²−y² − (dxz + dyz)/2 − dz² is 0.00, with z along the axis of Vzz. These counts move charge from anions to cations, so they compare only between sites with like neighbours, and to about 0.03 electron. A positive imbalance makes Vzz more positive, but uneven p orbitals, which aren't counted, often outweigh it.", "The gradient at Au is less sure than the known error says. Those of linear gold(I) were 11 to 38% too small, and those of square-planar gold(III) up to 1.9 mm/s off, most of all where the measured one is near zero.", "At Ba, As1 and As2, a coarser mesh of k-points may change the gradient by up to a quarter, or by 0.04 × 10²¹ V/m² where it is small."]}, "run_times": {"this_property": ["r²SCAN single point with electric field gradients (8 atoms, 2,250 k-points): 90 s on 4 vCPUs (Intel Xeon).", "r²SCAN single point with electric field gradients on a coarser k-mesh as a check (8 atoms, 1,024 k-points): 29 s on 4 vCPUs (Intel Xeon).", "r²SCAN single point (8 atoms, 486 k-points): 32 s on 4 vCPUs (Intel Xeon).", "Together these used 10 vCPU-minutes."]}}